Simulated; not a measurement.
{"step": "Mo((CH3)3CN)2(N(CH3)2)2* → Mo((CH3)3CN)(N(CH3)2)2* + (CH3)3CN*", "covered_by": "O*, 16 in the cell, or 9.1 a nm²", "face": "Mo(110)", "about": "Part of a network of reactions for the thermal atomic layer deposition of Mo on itself. The slab was cut from the crystal at rev-vdW-DF2's lattice (a = 3.149 Å), and is 6.7 Å thick, with its lowest 50% of atoms held. In rev-vdW-DF2's tests of this slab with Cl, CO and an adatom, a finer k-mesh than the energies' moved an energy of adsorption by up to 0.03 eV (1.5%), a wider cell (where the site was the same) by 0.02 eV (0.8%), and more held layers by 0.02 eV (0.9%), where the percentages are of those energies' mean size. ", "method": "Plane-wave PAW DFT in our DFT code. rev-vdW-DF2 made the structures and vibrations, from starts that learned potentials proposed, and r²SCAN+rVV10, optB88-vdW and RPBE are single points on those structures. optB88-vdW is close kin to rev-vdW-DF2, so their agreement shows little. RPBE has no dispersion, so it binds large fragments too weakly, to the slab and to each other. A star marks what is adsorbed. Energies are electronic, with no zero-point energy unless they say so. PET-MAD ran with D3 dispersion. The slab is Mo100, with its lowest 50 atoms held, in a cell of 1.75 nm² by 25 Å, with a dipole correction. Its k-mesh is 2×2 shifted for structures and 3×3 for energies, which are extrapolated from a Gaussian smearing of 0.2 eV. Each energy had a search for lower electronic states. rev-vdW-DF2's also tested for a magnet, and the other methods have spin only where it found one. In a bond or a structure the slab's atoms are marked (s) and the layer's (l), and z is from the slab's highest atom under the layer alone. Atoms count as bonded within 1.22 times the sum of their covalent radii plus 0.1 Å, and hollows of different stacking aren't told apart. Wavenumbers are with the slab held still, so by the reduced mass the stretch of a bond to one of its atoms is too low, by up to about half where that atom is much the lighter. The layer is held still too, so the stretch of a heavy atom's bond to one of its light atoms can be several times too low. The layer's copies are spectators, and whatever the equation names is added to them. Every structure has that same count, which stay whole on the slab but are arranged anew, and its energy is taken against the layer alone, as its own search arranged it, which needn't be the lowest way. What is added can squeeze the spectators into the rest of a small cell, which can cost more than on a wide face at this coverage. Only a metal atom that is added, bare or in a complex, may bond to spectators, and not if one of its ligands is their like. Any other bond to one counts as another species, and so as another step. Whether such a layer would form, or last at a process's temperature, isn't tested here. Each reactant and product is at its lowest found, in a cell of its own with the whole layer. But Mo((CH3)3CN)2(N(CH3)2)2* was sought by landing the free molecule, so a lower form may lie behind a barrier. A path may pass through such a form, and the values still count from the given one.", "the_layer_alone_in_rev-vdW-DF2": {"copies_by_their_bonds": {"O to 3 Mo": 15, "O to 4 Mo": 1}}, "search": "The learned potential PET-MAD began 18 scans and 40 guesses with the bonds half made, tried tops in 96 further arrangements of the spectators, and refined the lowest. DFT tried 3 of its lowest paths, and a lower one may exist. Moves between sites, of the spectators too, are taken to be faster than the step.", "known_errors": ["Against 15 barriers of small molecules on Ru, Rh, Ir and NiAl, derived from measurements (three are those of functionals that match molecular beams, one of them RPBE), the mean absolute error was 0.41 eV (46% of the mean size) in rev-vdW-DF2, 0.50 (55%) in r²SCAN+rVV10, 0.35 (39%) in optB88-vdW and 0.16 (18%) in RPBE. On average rev-vdW-DF2 put the 7 from the gas 0.56 eV (77%) too low, the 5 splittings on the surface 0.29 eV (31%) too low and the 3 recombinations 0.28 eV (22%) too high. In rev-vdW-DF2, 29 differences between them of over 0.2 eV (0.87 on average) were 58% off, and 86% had the right sign. So rev-vdW-DF2 missed our pass mark (0.2 eV and 25%, with differences under 50% off and 85% right in sign). RPBE met it. Trends between faces are barely tested. No measured case had a halogen, a precursor or a large ligand, or was on Mo or a silicide.", "In all 26 whole reactions that were checked against tabulated enthalpies (of metal halides, carbonyls and RuO₄), all four methods put the way from the gaseous precursor to the film too far uphill, by a mean 1.6 to 1.9 eV a molecule (47% to 57% of the mean size). Their spread doesn't show this error, and how it's shared among the steps is unknown.", "That check is of clean faces. Among spectators only two values were checked, water's binding among O on Ru and CO's barrier to burning among O on Rh (with 0.44 of a layer, against the measured 0.5), and the mean absolute error was 0.18 eV (20% of the mean size) in rev-vdW-DF2, 0.33 (37%) in r²SCAN+rVV10, 0.18 (21%) in optB88-vdW and 0.27 (30%) in RPBE. These are too few for a pass.", "A lower arrangement may exist. A fragment that is no step's reactant has seldom had such a start.", "Of 161 random states and tops on covered faces, a search twice as long from another seed found one lower by over 0.1 eV for 29 (18%), by 1.12 eV at most, and only a higher one for 25. It found one for 1 of the 2 that had none.", "In 14 random cases with no spin in the narrower cells, VASP's r²SCAN+rVV10 gave the saddles' heights over their two ends within 0.008 eV of this program's on average (1.0% of their mean size), and 0.04 eV at worst."], "outcome": "The top is a saddle that was converged on DFT's forces, with a negative curvature along its mode. DFT relaxations from its two sides gave the structures before and after it. Those could stop at 0.05 eV/Å, so either may be a shelf and no true minimum.", "top_above_the_reactants_eV": {"covered": {"rev-vdW-DF2": 0.41, "r²SCAN+rVV10": 0.36, "optB88-vdW": 0.38, "RPBE": 0.29, "range": "0.12 eV, 33% of their mean size (0.05 eV without RPBE)"}, "clean": {"rev-vdW-DF2": 0.46, "r²SCAN+rVV10": 0.46, "optB88-vdW": 0.44, "RPBE": 0.21}}, "top_above_the_free_molecule_eV": {"covered": {"rev-vdW-DF2": -2.57, "r²SCAN+rVV10": -3.17, "optB88-vdW": -2.68, "RPBE": 2.17, "range": "5.34 eV, 202% of their mean size (0.60 eV without RPBE)", "signs": "differ, but only by RPBE's"}, "clean": {"rev-vdW-DF2": -4.22, "r²SCAN+rVV10": -4.81, "optB88-vdW": -4.24, "RPBE": -0.22}}, "top_above_the_products_eV": {"covered": {"rev-vdW-DF2": 2.72, "r²SCAN+rVV10": 2.79, "optB88-vdW": 2.66, "RPBE": 3.19, "range": "0.53 eV, 19% of their mean size (0.13 eV without RPBE)"}, "clean": {"rev-vdW-DF2": 2.16, "r²SCAN+rVV10": 2.27, "optB88-vdW": 2.11, "RPBE": 2.52}}, "reaction_energy_eV": {"covered": {"rev-vdW-DF2": -2.3, "r²SCAN+rVV10": -2.43, "optB88-vdW": -2.27, "RPBE": -2.9, "range": "0.63 eV, 25% of their mean size (0.16 eV without RPBE)", "signs": "agree"}, "clean": {"rev-vdW-DF2": -1.69, "r²SCAN+rVV10": -1.8, "optB88-vdW": -1.67, "RPBE": -2.31}}, "rise_of_the_top_from_the_clean_face_eV": {"rev-vdW-DF2": 1.64, "r²SCAN+rVV10": 1.64, "optB88-vdW": 1.57, "RPBE": 2.39, "range": "0.82 eV, 45% of their mean size (0.07 eV without RPBE)", "signs": "agree"}, "entrance": "PET-MAD pressed the molecule through the layer onto the slab and lifted it off in several ways, and DFT relaxed only the highest point of the lowest one or two, with the height of its centre held and springs that keep its bonds from stretching far, which can raise it. A point whose layer then moved by over 0.8 Å is passed over, so the easiest way in may be lower. It lay 3.5 Å from the slab, and at -0.67 eV against the free molecule in rev-vdW-DF2. So no clear barrier over the gas was seen, but the potential may hide one further in. The layer moved by up to 0.5 Å in that relaxation, so a point further in may lie higher.", "rates": {"about": "By transition-state theory, at kT/h over the highest in free energy of the top and the two sides, with no tunnelling, diffusion or count of equivalent paths. Where two fragments meet, a constant is per site, and is to be multiplied by both coverages. The adsorbate's atoms vibrate harmonically on a rigid slab, with imaginary modes and those under 50 cm⁻¹ raised to that, which understates the entropy of what is loosely bound. They leave out the layer's own vibrations and the entropy of its arrangements.", "°C": [200, 300, 400], "forward": {"rev-vdW-DF2_zero_point_change_to_the_top_eV": -0.01, "rev-vdW-DF2_prefactor_over_the_top_at_300_°C_per_s": "1.1e+13", "log10_rate_constant_per_s": {"rev-vdW-DF2": [8.7, 9.5, 10.1], "r²SCAN+rVV10": [9.3, 10.0, 10.5], "optB88-vdW": [9.1, 9.8, 10.3], "RPBE": [10.0, 10.6, 11.0], "range": [1.3, 1.1, 0.9], "range_without_RPBE": [0.6, 0.5, 0.4]}}, "backward": {"rev-vdW-DF2_zero_point_change_to_the_top_eV": 0.08, "rev-vdW-DF2_prefactor_over_the_top_at_300_°C_per_s": "2.2e+11", "log10_rate_constant_per_s": {"rev-vdW-DF2": [-18.4, -13.2, -9.6], "r²SCAN+rVV10": [-19.2, -13.9, -10.2], "optB88-vdW": [-17.7, -12.7, -9.2], "RPBE": [-23.5, -17.4, -13.2], "range": [5.8, 4.7, 4.0], "range_without_RPBE": [1.5, 1.2, 1.0]}}, "from_the_gas": {"about": "Of an ideal gas that is trapped at every collision, and then either leaves or takes this step, on 15 sites a nm². It assumes a free way to where the path begins, which may be a ready hole in the layer, so the real chance may be orders of magnitude lower.", "collisions_per_site_and_s_at_10_Pa": [4500.0, 4100.0, 3700.0], "log10_chance_per_collision_if_the_way_in_is_free": {"rev-vdW-DF2": [0.0, 0.0, 0.0], "r²SCAN+rVV10": [0.0, 0.0, 0.0], "optB88-vdW": [0.0, 0.0, 0.0], "RPBE": [-36.7, -32.5, -29.5], "range": [36.7, 32.5, 29.5], "range_without_RPBE": [0.0, 0.0, 0.0]}}}, "in_rev-vdW-DF2": {"apart": {"Mo((CH3)3CN)2(N(CH3)2)2*": "Mo to 4 Mo; N to 1 Mo (×4); C to 1 Mo", "Mo((CH3)3CN)(N(CH3)2)2*": "Mo to 4 Mo; C to 1 Mo; H to 1 Mo; N to 2 Mo; N to 1 Mo", "(CH3)3CN*": "N to 3 Mo"}, "along_the_path": {"before": {"eV_against_the_top_on_the_structures_mesh": -0.24, "parting_Mo1–N29_Å": 2.12, "bonded": "Mo to 4 Mo; N to 1 Mo (×4)"}, "top": {"eV_against_the_top_on_the_structures_mesh": 0.0, "parting_Mo1–N29_Å": 3.44, "bonded": "Mo to 4 Mo; N to 1 Mo (×4)"}, "after": {"eV_against_the_top_on_the_structures_mesh": -0.77, "parting_Mo1–N29_Å": 4.19, "bonded": "Mo to 4 Mo; N to 1 Mo (×3); N to 3 Mo"}}, "at_the_top": {"bonds_to_the_slab_Å": {"Mo1–Mo(s)": [2.62, 2.7, 2.7, 3.29], "N15–Mo(s)": [2.07], "N29–Mo(s)": [1.86], "N34–Mo(s)": [2.27], "N43–Mo(s)": [2.26]}, "own_bonds_Å": {"C2–C6": 1.54, "C6–C7": 1.54, "C6–C11": 1.54, "Mo1–N15": 1.89, "C6–N15": 1.5, "C16–C20": 1.55, "C20–C21": 1.54, "C20–C25": 1.56, "C20–N29": 1.49, "Mo1–N34": 2.13, "C30–N34": 1.47, "N34–C35": 1.48, "Mo1–N43": 2.14, "C39–N43": 1.48, "N43–C44": 1.47}, "bader_charge_e": -0.95, "bader_charges_e": {"Mo1": 1.12, "C2": 0.02, "C6": 0.33, "C7": -0.02, "C11": 0.02, "N15": -1.05, "C16": 0.01, "C20": 0.33, "C21": 0.01, "C25": 0.03, "N29": -1.07, "C30": 0.29, "N34": -1.11, "C35": 0.28, "C39": 0.28, "N43": -1.11, "C44": 0.29}, "work_function_eV": {"the_layer_alone": 5.62, "with_it": 4.21}, "wavenumbers_cm-1": "42i 67 72 81 87 107 127 129 139 152 156 174 175 187 192 196 208 211 214 225 232 235 248 252 258 280 290 295 301 311 320 351 366 377 391 405 407 414 424 464 467 472 482 492 494 522 530 539 659 768 769 884 887 892 893 900 914 915 924 931 960 989 991 992 995 996 999 1063 1065 1095 1101 1123 1124 1127 1142 1152 1157 1176 1181 1184 1186 1329 1339 1339 1347 1365 1367 1369 1377 1399 1401 1409 1413 1415 1421 1422 1425 1428 1429 1431 1439 1441 1444 1446 1451 1455 1460 1461 1462 1466 1470 2859 2864 2897 2902 2904 2908 2913 2916 2924 2957 2959 2961 2964 2967 2969 2977 2981 2985 2992 3004 3037 3038 3041 3043 3046 3082 3083 3084 3108 3136", "to_the_nearest_spectators_Å": ["H18–O(l) 1.99", "H41–O(l) 2.12", "H37–O(l) 2.18"], "structure_Å": "Mo1 0.00 0.00 2.06; C2 -2.16 2.99 3.67; H3 -2.53 3.19 4.68; H4 -2.86 3.46 2.96; H5 -1.18 3.46 3.57; C6 -2.12 1.46 3.48; C7 -1.20 0.84 4.55; H8 -1.19 -0.27 4.49; H9 -1.57 1.08 5.56; H10 -0.17 1.23 4.49; C11 -3.56 0.94 3.67; H12 -3.64 -0.14 3.58; H13 -4.24 1.41 2.95; H14 -3.89 1.22 4.68; N15 -1.55 1.07 2.15; C16 4.78 -1.58 3.48; H17 4.82 -0.49 3.38; H18 5.60 -2.00 2.89; H19 4.95 -1.83 4.54; C20 3.41 -2.18 3.09; C21 3.57 -3.71 3.15; H22 2.62 -4.24 2.98; H23 3.96 -4.00 4.14; H24 4.30 -4.05 2.40; C25 2.40 -1.72 4.20; H26 2.89 -1.03 4.90; H27 2.03 -2.58 4.77; H28 1.53 -1.20 3.77; N29 2.91 -1.80 1.74; C30 1.12 2.83 2.60; H31 0.94 2.85 3.70; H32 0.18 3.13 2.12; H33 1.92 3.56 2.40; N34 1.53 1.48 2.17; C35 2.73 1.17 2.97; H36 2.47 1.10 4.04; H37 3.47 1.98 2.85; H38 3.18 0.24 2.63; C39 -0.08 -3.02 2.93; H40 0.96 -3.08 2.60; H41 -0.56 -4.00 2.77; H42 -0.12 -2.80 4.01; N43 -0.80 -1.98 2.17; C44 -2.20 -2.09 2.63; H45 -2.26 -1.94 3.73; H46 -2.83 -1.31 2.17; H47 -2.61 -3.09 2.42; Mo(s) -1.41 0.97 0.08; Mo(s) -0.61 -1.58 -0.05; Mo(s) 1.26 1.13 -0.05; Mo(s) 2.15 -1.50 0.07; O(l) 6.11 -2.36 1.00; O(l) -1.18 -5.03 1.02; O(l) 4.31 2.82 1.03"}}, "notes": ["Some of the clean face's values are from a cell of another width.", "In RPBE the reactant lies above the free molecule at this structure, so barriers and rates from that state mean little there."], "run_times": ["a search for a fragment's layers with the learned potential PET-MAD (137 atoms): 3,365 s on 16 vCPUs (AMD EPYC).", "anneals by molecular dynamics, and relaxations with a learned potential, and not DFT (116 atoms): 121 s on one shared H100.", "relaxations with a learned potential, and not DFT (116 atoms): 2 s on one shared H100.", "rev-vdW-DF2 relaxation of a slab in our DFT code, 4 runs (116 atoms): 97 to 156 s each on 16 vCPUs (AMD EPYC).", "rev-vdW-DF2 single point on a slab in our DFT code, with a search for lower electronic states, 3 runs (116 atoms): 46 to 705 s each on 16 vCPUs (AMD EPYC).", "a search for a fragment's poses with the learned potential PET-MAD (147 atoms): 1,526 s on 16 vCPUs (AMD EPYC).", "a search for a step's saddles with the learned potential PET-MAD, 3 runs (147 to 163 atoms): 925 to 3,611 s each on 16 vCPUs (AMD EPYC).", "a search for a fragment's poses among spectators with the learned potential PET-MAD (163 atoms): 1,954 s on 16 vCPUs (AMD EPYC).", "rev-vdW-DF2 search for a saddle and its ends in our DFT code, with the learned potential PET-MAD choosing the steps (163 atoms): 5,560 s on 16 vCPUs (AMD EPYC).", "r²SCAN+rVV10 single point on a slab in our DFT code, with a search for lower electronic states, 2 runs (116 to 163 atoms): 367 to 399 s each on 16 vCPUs (AMD EPYC).", "optB88-vdW single point on a slab in our DFT code, with a search for lower electronic states, 2 runs (116 to 163 atoms): 96 to 162 s each on 16 vCPUs (AMD EPYC).", "RPBE single point on a slab in our DFT code, with a search for lower electronic states, 2 runs (116 to 163 atoms): 96 to 121 s each on 16 vCPUs (AMD EPYC).", "a run of our DFT code that needed more memory (163 atoms): 506 s on 16 vCPUs (AMD EPYC).", "rev-vdW-DF2 single point on a slab in our DFT code, with a search for lower electronic states (163 atoms): 465 s on 32 vCPUs (AMD EPYC).", "rev-vdW-DF2 force constants of an adsorbate by finite differences in our DFT code, 8 runs (163 atoms): 1,577 to 2,500 s each on 16 vCPUs (AMD EPYC)."]}